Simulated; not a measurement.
{"formula": "C15H13MnN2O4", "space_group": "P-1", "property": "spin–orbit splittings at the band edges", "method": {"name": "r²SCAN with spin–orbit coupling", "program": "dft", "known_error": "In our tests on 11 semiconductors with no atom heavier than tellurium, r²SCAN's split-off energies were typically 5% under the measured ones (in Carrier and Wei, arXiv:cond-mat/0403409), while its gaps are usually too narrow, and its spin splittings have had only one test against measurement (Sakano et al., arXiv:1205.3005)."}, "notes": ["The bands, and so the gap, were made self-consistent with spin–orbit coupling, with no atom moved.", "The crystal has an inversion, which with time reversal keeps every level twofold, so no band's spins are split.", "Coordinates of k are in the reciprocal axes of the conventional cell.", "The remaining notes are on the crystal's structure and ground state.", "In a crystal of molecules, the gap in r²SCAN+rVV10 was typically 35 to 45% narrower than by G₀W₀ in our tests."], "structure": {"cell": {"a": 6.725, "b": 8.151, "c": 14.07, "alpha": 74.24, "beta": 82.62, "gamma": 68.54}, "sites": [["N", "2i", 0.0774, 0.3884, 0.3464], ["N", "2i", 0.3425, 0.4591, 0.2062], ["H", "2i", 0.0346, 0.7927, 0.7941], ["H", "2i", -0.0128, 0.4261, 0.1658], ["H", "2i", 0.0166, 0.8047, 0.5492], ["H", "2i", 0.1031, 0.5982, 0.9988], ["H", "2i", 0.0772, 0.831, 0.948], ["H", "2i", 0.0946, 0.2276, 0.9518], ["H", "2i", 0.0626, 0.8998, 0.199], ["H", "2i", 0.1474, 0.1574, 0.6867], ["H", "2i", 0.3174, 0.5848, 0.4808], ["H", "2i", 0.3894, 0.2498, 0.5519], ["H", "2i", 0.3358, 0.9414, 0.0686], ["H", "2i", 0.3859, 0.3351, 0.9739], ["H", "2i", 0.3924, 0.6388, 0.8809], ["Mn", "2i", 0.317, 0.2163, 0.2798], ["C", "2i", 0.0113, 0.2619, 0.0195], ["C", "2i", 0.0409, 0.5683, 0.3079], ["C", "2i", 0.0517, 0.6605, 0.5794], ["C", "2i", 0.0795, 0.2794, 0.1772], ["C", "2i", 0.1256, 0.2993, 0.6564], ["C", "2i", 0.1915, 0.6082, 0.2289], ["C", "2i", 0.1859, 0.7831, 0.18], ["C", "2i", 0.2214, 0.5355, 0.5415], ["C", "2i", 0.2597, 0.3512, 0.5807], ["C", "2i", 0.2463, 0.0232, 0.338], ["C", "2i", 0.3381, 0.8062, 0.1066], ["C", "2i", 0.4822, 0.8431, 0.6316], ["C", "2i", 0.4937, 0.9061, 0.7985], ["C", "2i", 0.4895, 0.4832, 0.1351], ["C", "2i", 0.5067, 0.3472, 0.9162], ["O", "2i", 0.1672, 0.2421, 0.0842], ["O", "2i", 0.1944, 0.8986, 0.3738], ["O", "2i", 0.3468, 0.8985, 0.5756], ["O", "2i", 0.369, 0.9841, 0.8503]], "relaxed_in": "r²SCAN+rVV10", "starting_structure": "a measured one from the Crystallography Open Database"}, "values": {"r²SCAN_gap_without_the_coupling_eV": 2.26, "r²SCAN_gap_with_the_coupling_eV": 2.26, "valence_top_at": "near k = (0, 0.42, −0.17)", "conduction_bottom_at": "zone-boundary point k = (0.5, 0, 0.5)", "valence_spin_splitting_meV": 0, "valence_spin_splitting_coefficient_α_eV_Å": 0, "conduction_spin_splitting_meV": 0, "conduction_spin_splitting_coefficient_α_eV_Å": 0}, "ground_state": {"method": "r²SCAN+rVV10", "program": "dft", "energy_above_hull_meV_per_atom": 277, "magnetic_order": "none"}, "notes_on_the_results": {"notes": ["Without the coupling, neither edge is a threefold level that lies clear of the other bands, so no split-off energy is given.", "The remaining notes are on the crystal's structure and ground state.", "Its volume ends 8% smaller than in the measured structure from which it began. The calculation leaves out thermal and zero-point expansion."]}, "run_times": {"this_property": ["r²SCAN single point, 2 runs (70 atoms): 9 s (18 k-points) and 22 s (72 k-points) on 16 vCPUs (AMD EPYC).", "r²SCAN single point with band energies, 2 runs (70 atoms, 18 k-points): 26 s (bands at 95 k-points) and 26 s (bands at 45 k-points) on 16 vCPUs (AMD EPYC).", "r²SCAN+SOC single point with band energies (70 atoms, 18 k-points, with a search for the band edges over many further k-points): 27 s on 16 vCPUs (AMD EPYC).", "Together these used 29 vCPU-minutes."]}}